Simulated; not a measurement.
{"formula": "CaCoPN", "space_group": "P4/nmm", "property": "optical response and colour of a metal", "method": {"name": "r²SCAN", "program": "dft", "known_error": "In our tests on 21 metals, its reflectance near 633 nm missed the measured one by 4 percentage points in the median, but by 19 to 28 in copper, TiN and AuAl₂, and in an earlier test by 38 in VN."}, "notes": ["The spectrum is that of independent particles, without local fields or spin–orbit coupling. The free electrons' damping isn't calculated, but taken as 0.1 eV. The transitions between bands are smeared by 0.1 eV, and their lifetimes, which would smooth peaks and dips, are left out.", "A reflectance is a flat surface's at normal incidence, and the colour is that of its mirror reflection in daylight. They and ε are means over polarisations. The film is free-standing and has that mean ε, and the sunlight is AM1.5G. The sphere is far smaller than the wavelength, and a value for a range is a mean over photon energy. The dip is the lowest clear local minimum from 390 to 750 nm, and its place is only rough.", "The lowest plasmon is taken as the first energy at which ε₁ rises through zero with an ε₂ under 2, or under 5 if that zero is sharp. The strongest peak of energy loss can lie far higher. Over 8 eV ε₁ often grazes zero, so the plasmon can be many eV wide, and another zero could have counted. Its energy hasn't been tested against measurement."], "values": {"unscreened_plasma_energy_of_free_electrons_eV": 2.83, "least_unscreened_plasma_energy_over_polarisations_eV": 2.39, "polarisation_of_plasmon_and_onset": "across c", "lowest_plasmon_eV": 17.55, "interband_onset_eV": null, "reflectance_percent": {"450 nm": 31, "550 nm": 30, "633 nm": 25, "650 nm": 24}, "permittivity_at_633_nm": {"ε1": 7.7, "ε2": 3.8}, "dip_in_reflectance": {"wavelength_nm": 720, "reflectance_percent": 20}, "interband_ε2": {"0.5 eV": 6.7, "0.75 eV": 7.0, "1 eV": 7.2, "1.25 eV": 6.4, "1.5 eV": 4.3, "2 eV": 3.9, "3 eV": 7.0, "5 eV": 5.4}, "colour_CIELAB": {"L*": 61, "a*": -5, "b*": -2, "C*": 6}, "sunlight_absorbed_by_an_opaque_piece_percent": 68, "daylight_through_a_10_nm_film_percent": 53, "width_of_hyperbolic_range_eV": 0.0, "absorption_of_a_small_sphere_in_water_um2_per_um3": {"400 to 700 nm": 10, "700 to 1350 nm": 10}, "mean_interband_ε2_from_800_to_2500_nm": 6.4}, "structure": {"origin_choice": 2, "cell": {"a": 3.612, "c": 8.065}, "sites": [["Ca", "2c", 0.25, 0.25, 0.3494], ["Co", "2a", 0.75, 0.25, 0], ["P", "2c", 0.25, 0.25, 0.8479], ["N", "2c", 0.25, 0.25, 0.6448]], "relaxed_in": "r²SCAN", "starting_structure": "a guess, made by putting other elements into another crystal's structure, and relaxing or resizing it with learned potentials"}, "ground_state": {"method": "r²SCAN", "program": "dft", "energy_above_hull_meV_per_atom": 0, "magnetic_order": "none"}, "notes_on_the_results": {"notes": ["The free electrons' plasma energy is 2.83 eV (3.0 across c and 2.4 along c). The plasmon is given for light polarised across c, where the crystal conducts best. That polarisation's ε₁ first rises through zero at 0.94 eV, but with an ε₂ of 9.6 that is too damped to count as a plasmon. The lowest zero that is sharp, or has little loss, is the plasmon at 17.55 eV.", "Up to 8 eV, the mean ε₂ of the transitions between bands has local peaks of 7.7 at 1.1 eV, 8.9 at 4.0 eV and 6.3 at 7.6 eV. For light polarised across c, the ε₂ of the transitions between bands is already over 1 at 0.3 eV, the lowest energy that is looked at, so no onset is given. A clear window, in which it stays under 1 just above the plasmon, is looked for only where the plasmon lies under 5 eV.", "At 633 nm, by axis, ε is 6.2 + 2.7i across c and 11 + 6.0i along c. Depending on the polarisation, it reflects 21% across c and 32% along c, a contrast of 12 points by the unrounded values.", "Between 0.5 and 5 eV, a small sphere of it in water absorbs with its most prominent peak at 4.48 eV, where its cross-section for each volume is 49 μm² per μm³ and ε is 0.98 + 5.3i for the polarisation that absorbs most. The sphere's plasmon needs ε₁ near −3.5 and a small ε₂.", "From 0.62 eV to 0.94 eV, ε₁ is negative for one polarisation and positive for another, and that is the widest of several such stretches. But to count as hyperbolic it has to be larger in size than ε₂ in both, and no such range is 0.05 eV wide. Within that stretch it comes nearest at 0.71 eV, where ε is −6.5 + 11i across c and 3.0 + 5.1i along c."]}, "run_times": {"this_property": ["r²SCAN single point with independent-particle optics (8 atoms, 576 k-points, 54 empty bands): 6.2 min on 4 vCPUs (AMD EPYC)."]}}